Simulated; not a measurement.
{"formula": "TlYGeTe3", "space_group": "P2_1/m", "property": "orbital make-up of the electronic states", "method": {"name": "r²SCAN+rVV10, with Löwdin's projections of the states", "program": "our DFT code", "known_error": "In our tests on 61 crystals, our DFT code and VASP agreed within 0.05 eV on a centre and 1 point on a share nine times in ten, but another choice of orbitals often changes a share by 10 to 60% of itself, and typically moves a centre by 0.1 eV, or by 0.3 for an early metal's d and 0.7 for a metal's p."}, "notes": ["Our DFT code projects the states on free atoms' orbitals, made orthogonal by Löwdin's method, and our own script averages over energy, so counts and shares are approximate.", "A shell's centre is the mean energy of the middle 80% of its filled states, over all its element's atoms, and its marks are the means around their 10% and 90% points. Its count includes its share of the bonds, so a formally empty shell has one too.", "Energies are from the valence-band top, and states are counted down to −17 eV. A shell may have gaps between its marks, so its centre is a mean and needn't be a level. Weight in a distant band can pull a mark far out, and the centre too.", "The shares of the highest filled and the lowest empty state are means over any states that are degenerate with them. Those within 0.3 eV can differ, since a flatter band nearby can outweigh that state.", "The rest of the states lies in shells that aren't named, such as most elements' outer s, or in no orbital, as between the atoms. Most metals' empty p shells aren't projected on, so their neighbours' counts and shares take in part of that weight.", "The d shell of Y is wide enough to take in part of the neighbours' states, so its weight in the filled states can be too high.", "These states are calculated without spin–orbit coupling, which would split Te 5p and Tl 6p.", "The remaining notes are on the crystal's structure and ground state.", "Without spin–orbit coupling, a narrow gap in r²SCAN+rVV10 of a compound of Sb, Te, Hg or Tl can be too wide as well as too narrow.", "With spin–orbit coupling a gap in r²SCAN+rVV10 is usually too narrow, so it needn't be nearer the real one than the gap without."], "structure": {"cell": {"a": 8.775, "b": 4.23, "c": 11.397, "beta": 106.71}, "sites": [["Tl", "2e", 0.2399, 0.25, 0.2893], ["Y", "2e", 0.6389, 0.25, 0.1595], ["Ge", "2e", 0.1215, 0.25, 0.5528], ["Te", "2e", 0.0959, 0.25, 0.7824], ["Te", "2e", 0.6251, 0.25, 0.8892], ["Te", "2e", 0.6604, 0.25, 0.4344]], "relaxed_in": "r²SCAN+rVV10", "starting_structure": "a calculated one from the Alexandria database"}, "values": {"filled_shells": {"Tl 6s": {"electrons_per_atom": 1.9, "centre_eV": -4.91, "lower_mark_eV": -6.3, "upper_mark_eV": -1.4}, "Tl 6p": {"electrons_per_atom": 1.0, "centre_eV": null, "lower_mark_eV": null, "upper_mark_eV": -1.4}, "Y 4d": {"electrons_per_atom": 1.9, "centre_eV": null, "lower_mark_eV": null, "upper_mark_eV": -1.1}, "Ge 4s": {"electrons_per_atom": 1.7, "centre_eV": -7.62, "lower_mark_eV": -11.8, "upper_mark_eV": -1.6}, "Ge 4p": {"electrons_per_atom": 2.3, "centre_eV": null, "lower_mark_eV": null, "upper_mark_eV": -1.2}, "Te 5s": {"electrons_per_atom": 1.7, "centre_eV": -10.77, "lower_mark_eV": -11.8, "upper_mark_eV": -7.8}, "Te 5p": {"electrons_per_atom": 4.4, "centre_eV": -2.16, "lower_mark_eV": -4.4, "upper_mark_eV": -0.9}}, "shares_within_0.3_eV_of_the_valence_band_top_percent": {"Te 5p": 74, "Ge 4s": 8, "Ge 4p": 7, "Tl 6s": 5, "Y 4d": 3, "Tl 6p": 1, "the rest": 2}, "shares_within_0.3_eV_of_the_conduction_band_bottom_percent": {"Ge 4p": 46, "Te 5p": 24, "Ge 4s": 13, "Te 5s": 4, "Y 4d": 3, "Tl 6p": 2, "the rest": 7}, "shares_of_the_highest_filled_state_percent": {"Te 5p": 74, "Ge 4p": 12, "Tl 6s": 10, "Y 4d": 1, "Ge 4s": 1, "Tl 6p": 1, "the rest": 2}, "shares_of_the_lowest_empty_state_percent": {"Ge 4p": 49, "Te 5p": 18, "Ge 4s": 13, "Te 5s": 5, "Tl 6p": 4, "Y 4d": 3, "the rest": 8}}, "ground_state": {"method": "r²SCAN+rVV10", "program": "our DFT code", "energy_above_hull_meV_per_atom": 44, "magnetic_order": "none"}, "notes_on_the_results": {"notes": ["Part of Tl 6p lies far down, among the s bands, which pull its lower mark down to −11.1 eV, and can pull its centre too, which comes out at −4.22 eV, so neither is given as a value.", "Part of Y 4d lies far down, among the s bands, which pull its lower mark down to −9.4 eV, and can pull its centre too, which comes out at −2.72 eV, so neither is given as a value.", "Part of Ge 4p lies far down, among the s bands, which pull its lower mark down to −10.1 eV, and can pull its centre too, which comes out at −3.67 eV, so neither is given as a value."]}, "run_times": {"this_property": ["Our DFT code, r²SCAN+rVV10 single point with density of states (12 atoms, 84 k-points, 455-point k-mesh for the density of states): 1.7 min on 16 vCPUs (Intel Xeon)."]}}